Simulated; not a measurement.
{"formula": "CsFeF3", "space_group": "C2/c", "property": "infrared spectrum", "method": {"name": "r²SCAN+U (U = 2.5 eV on Fe), from the harmonic vibrations at Γ and the Born charges, with those charges from Berry phases, and with the electronic permittivity in HSE06", "program": "dft", "known_error": "In our tests of r²SCAN on 200 measured infrared and Raman lines of 41 crystals, half of the frequencies were within 1.6% and nine in ten within 7%, soft ones worst, but no intensity was compared with a measurement; none of those tests was on a magnet."}, "notes": ["In our tests HSE06's electronic permittivity was 5% below the measured one in MnO, and 7 to 25% below PBEsol+U's in four oxides.", "By symmetry, the optical modes are 20Ag + 22Bg, seen in Raman spectra alone; and 22Au + 23Bu, seen in infrared spectra alone.", "Only a few kinds of bond are examined in naming a mode's motion, so it may also stretch others.", "The lines are at their harmonic, transverse frequencies. Stability away from Γ wasn't calculated. Intensities are areas, averaged over directions and for a mole of the formula as it's written. A relative one has the largest as 100, and is null where symmetry forbids the line. Brackets give the direction of the field that is absorbed. Only the main shares of the kinetic energy are given.", "The remaining notes are on the crystal's structure and ground state.", "In our tests on five chlorides and bromides, the gap in r²SCAN with a U was up to 1.5 eV too narrow. We have tested no fluoride, whose gap may be several eV too narrow.", "r²SCAN+U can choose the wrong magnetic order, or give one to a crystal that really has none.", "With a U, an order of the d orbitals can distort a crystal far more than it really does."], "caution": "Some of these results are doubtful; see the notes after them.", "values": {"infrared_active_lines": 45, "strongest_line_cm-1": 392, "its_intensity_km_per_mol": 171, "total_intensity_km_per_mol": 1064, "highest_polar_longitudinal_frequency_cm-1": 464, "lines": [{"frequency_cm-1": 46, "symmetry": "Ag", "relative_intensity": null, "raman_active": true, "kinetic_energy": "Cs 74%"}, {"frequency_cm-1": 47, "symmetry": "Au (∥ b)", "relative_intensity": 0, "raman_active": false, "kinetic_energy": "Cs 62%, F 19%, Fe 19%"}, {"frequency_cm-1": 48, "symmetry": "Bu (⊥ b)", "relative_intensity": 0, "raman_active": false, "kinetic_energy": "Cs 63%, F 19%, Fe 18%"}, {"frequency_cm-1": 49, "symmetry": "Bg", "relative_intensity": null, "raman_active": true, "kinetic_energy": "Cs 76%"}, {"frequency_cm-1": 72, "symmetry": "Bg", "relative_intensity": null, "raman_active": true, "kinetic_energy": "Cs 96%"}, {"frequency_cm-1": 72, "symmetry": "Ag", "relative_intensity": null, "raman_active": true, "kinetic_energy": "Cs 91%"}, {"frequency_cm-1": 72, "symmetry": "Bg", "relative_intensity": null, "raman_active": true, "kinetic_energy": "Cs 92%"}, {"frequency_cm-1": 73, "symmetry": "Au (∥ b)", "relative_intensity": 0, "raman_active": false, "kinetic_energy": "Cs 94%"}, {"frequency_cm-1": 73, "symmetry": "Bu (⊥ b)", "relative_intensity": 0, "raman_active": false, "kinetic_energy": "Cs 94%"}, {"frequency_cm-1": 75, "symmetry": "Au (∥ b)", "relative_intensity": 0, "raman_active": false, "kinetic_energy": "Cs 95%"}, {"frequency_cm-1": 76, "symmetry": "Bu (⊥ b)", "relative_intensity": 0, "raman_active": false, "kinetic_energy": "Cs 96%"}, {"frequency_cm-1": 76, "symmetry": "Bg", "relative_intensity": null, "raman_active": true, "kinetic_energy": "Cs 94%"}, {"frequency_cm-1": 77, "symmetry": "Ag", "relative_intensity": null, "raman_active": true, "kinetic_energy": "Cs 98%"}, {"frequency_cm-1": 79, "symmetry": "Bg", "relative_intensity": null, "raman_active": true, "kinetic_energy": "Cs 97%"}, {"frequency_cm-1": 80, "symmetry": "Ag", "relative_intensity": null, "raman_active": true, "kinetic_energy": "Cs 98%"}, {"frequency_cm-1": 99, "symmetry": "Bu (⊥ b)", "relative_intensity": 10, "raman_active": false, "kinetic_energy": "Cs 47%, Fe 31%, F 22%"}, {"frequency_cm-1": 107, "symmetry": "Au (∥ b)", "relative_intensity": 0, "raman_active": false, "kinetic_energy": "Fe 37%, Cs 36%, F 27%"}, {"frequency_cm-1": 109, "symmetry": "Bu (⊥ b)", "relative_intensity": 13, "raman_active": false, "kinetic_energy": "Cs 45%, Fe 30%, F 24%"}, {"frequency_cm-1": 111, "symmetry": "Bu (⊥ b)", "relative_intensity": 1, "raman_active": false, "kinetic_energy": "Fe 36%, Cs 35%, F 29%"}, {"frequency_cm-1": 112, "symmetry": "Au (∥ b)", "relative_intensity": 14, "raman_active": false, "kinetic_energy": "Cs 45%, Fe 30%, F 25%"}, {"frequency_cm-1": 118, "symmetry": "Bg", "relative_intensity": null, "raman_active": true, "kinetic_energy": "Fe 57%, F 34%"}, {"frequency_cm-1": 119, "symmetry": "Ag", "relative_intensity": null, "raman_active": true, "kinetic_energy": "F 75%, Fe 17%"}, {"frequency_cm-1": 121, "symmetry": "Bg", "relative_intensity": null, "raman_active": true, "kinetic_energy": "F 71%, Fe 20%"}, {"frequency_cm-1": 126, "symmetry": "Bg", "relative_intensity": null, "raman_active": true, "kinetic_energy": "F 94%"}, {"frequency_cm-1": 128, "symmetry": "Ag", "relative_intensity": null, "raman_active": true, "kinetic_energy": "F 49%, Fe 27%, Cs 24%"}, {"frequency_cm-1": 128, "symmetry": "Bg", "relative_intensity": null, "raman_active": true, "kinetic_energy": "F 57%, Fe 28%, Cs 15%"}, {"frequency_cm-1": 132, "symmetry": "Au (∥ b)", "relative_intensity": 0, "raman_active": false, "kinetic_energy": "Fe 61%, F 35%"}, {"frequency_cm-1": 136, "symmetry": "Bu (⊥ b)", "relative_intensity": 0, "raman_active": false, "kinetic_energy": "F 99%"}, {"frequency_cm-1": 139, "symmetry": "Bg", "relative_intensity": null, "raman_active": true, "kinetic_energy": "F 87%"}, {"frequency_cm-1": 140, "symmetry": "Ag", "relative_intensity": null, "raman_active": true, "kinetic_energy": "F 95%"}, {"frequency_cm-1": 144, "symmetry": "Ag", "relative_intensity": null, "raman_active": true, "kinetic_energy": "F 97%"}, {"frequency_cm-1": 155, "symmetry": "Bg", "relative_intensity": null, "raman_active": true, "kinetic_energy": "F 100%"}, {"frequency_cm-1": 155, "symmetry": "Bu (⊥ b)", "relative_intensity": 1, "raman_active": false, "kinetic_energy": "F 84%"}, {"frequency_cm-1": 156, "symmetry": "Au (∥ b)", "relative_intensity": 0, "raman_active": false, "kinetic_energy": "F 84%, Fe 15%"}, {"frequency_cm-1": 168, "symmetry": "Bu (⊥ b)", "relative_intensity": 0, "raman_active": false, "kinetic_energy": "F 98%"}, {"frequency_cm-1": 170, "symmetry": "Au (∥ b)", "relative_intensity": 1, "raman_active": false, "kinetic_energy": "F 94%"}, {"frequency_cm-1": 171, "symmetry": "Bu (⊥ b)", "relative_intensity": 2, "raman_active": false, "kinetic_energy": "F 88%"}, {"frequency_cm-1": 172, "symmetry": "Au (∥ b)", "relative_intensity": 3, "raman_active": false, "kinetic_energy": "F 90%"}, {"frequency_cm-1": 173, "symmetry": "Ag", "relative_intensity": null, "raman_active": true, "kinetic_energy": "Fe 52%, F 46%"}, {"frequency_cm-1": 176, "symmetry": "Au (∥ b)", "relative_intensity": 0, "raman_active": false, "kinetic_energy": "F 99%"}, {"frequency_cm-1": 177, "symmetry": "Bu (⊥ b)", "relative_intensity": 3, "raman_active": false, "kinetic_energy": "F 93%"}, {"frequency_cm-1": 177, "symmetry": "Bg", "relative_intensity": null, "raman_active": true, "kinetic_energy": "Fe 50%, F 48%"}, {"frequency_cm-1": 181, "symmetry": "Bu (⊥ b)", "relative_intensity": 10, "raman_active": false, "kinetic_energy": "Fe 49%, F 48%"}, {"frequency_cm-1": 188, "symmetry": "Ag", "relative_intensity": null, "raman_active": true, "kinetic_energy": "F 71%, Fe 28%"}, {"frequency_cm-1": 192, "symmetry": "Au (∥ b)", "relative_intensity": 0, "raman_active": false, "kinetic_energy": "F 57%, Fe 42%"}, {"frequency_cm-1": 194, "symmetry": "Bg", "relative_intensity": null, "raman_active": true, "kinetic_energy": "F 96%"}, {"frequency_cm-1": 196, "symmetry": "Bu (⊥ b)", "relative_intensity": 0, "raman_active": false, "kinetic_energy": "Fe 51%, F 49%"}, {"frequency_cm-1": 199, "symmetry": "Ag", "relative_intensity": null, "raman_active": true, "kinetic_energy": "F 93%"}, {"frequency_cm-1": 202, "symmetry": "Ag", "relative_intensity": null, "raman_active": true, "kinetic_energy": "F 97%"}, {"frequency_cm-1": 202, "symmetry": "Bg", "relative_intensity": null, "raman_active": true, "kinetic_energy": "F 87%"}, {"frequency_cm-1": 207, "symmetry": "Bg", "relative_intensity": null, "raman_active": true, "kinetic_energy": "F 94%"}, {"frequency_cm-1": 208, "symmetry": "Bu (⊥ b)", "relative_intensity": 82, "raman_active": false, "kinetic_energy": "Fe 50%, F 50%"}, {"frequency_cm-1": 212, "symmetry": "Au (∥ b)", "relative_intensity": 15, "raman_active": false, "kinetic_energy": "Fe 68%, F 32%"}, {"frequency_cm-1": 214, "symmetry": "Bu (⊥ b)", "relative_intensity": 46, "raman_active": false, "kinetic_energy": "Fe 57%, F 42%"}, {"frequency_cm-1": 219, "symmetry": "Au (∥ b)", "relative_intensity": 54, "raman_active": false, "kinetic_energy": "F 60%, Fe 40%"}, {"frequency_cm-1": 221, "symmetry": "Bu (⊥ b)", "relative_intensity": 14, "raman_active": false, "kinetic_energy": "F 59%, Fe 41%"}, {"frequency_cm-1": 231, "symmetry": "Bg", "relative_intensity": null, "raman_active": true, "kinetic_energy": "F 99%", "motion": "stretches Fe–F"}, {"frequency_cm-1": 235, "symmetry": "Bg", "relative_intensity": null, "raman_active": true, "kinetic_energy": "F 74%, Fe 25%"}, {"frequency_cm-1": 236, "symmetry": "Ag", "relative_intensity": null, "raman_active": true, "kinetic_energy": "F 80%, Fe 20%", "motion": "stretches Fe–F"}, {"frequency_cm-1": 236, "symmetry": "Bu (⊥ b)", "relative_intensity": 20, "raman_active": false, "kinetic_energy": "F 62%, Fe 38%"}, {"frequency_cm-1": 238, "symmetry": "Au (∥ b)", "relative_intensity": 1, "raman_active": false, "kinetic_energy": "Fe 73%, F 26%"}, {"frequency_cm-1": 238, "symmetry": "Ag", "relative_intensity": null, "raman_active": true, "kinetic_energy": "F 82%, Fe 18%"}, {"frequency_cm-1": 241, "symmetry": "Au (∥ b)", "relative_intensity": 13, "raman_active": false, "kinetic_energy": "F 60%, Fe 40%"}, {"frequency_cm-1": 242, "symmetry": "Bu (⊥ b)", "relative_intensity": 2, "raman_active": false, "kinetic_energy": "F 75%, Fe 25%", "motion": "stretches Fe–F"}, {"frequency_cm-1": 246, "symmetry": "Au (∥ b)", "relative_intensity": 1, "raman_active": false, "kinetic_energy": "F 77%, Fe 23%", "motion": "stretches Fe–F"}, {"frequency_cm-1": 255, "symmetry": "Ag", "relative_intensity": null, "raman_active": true, "kinetic_energy": "F 57%, Fe 43%"}, {"frequency_cm-1": 261, "symmetry": "Au (∥ b)", "relative_intensity": 0, "raman_active": false, "kinetic_energy": "F 78%, Fe 21%"}, {"frequency_cm-1": 262, "symmetry": "Ag", "relative_intensity": null, "raman_active": true, "kinetic_energy": "F 95%", "motion": "stretches Fe–F"}, {"frequency_cm-1": 275, "symmetry": "Bg", "relative_intensity": null, "raman_active": true, "kinetic_energy": "F 91%", "motion": "stretches Fe–F"}, {"frequency_cm-1": 286, "symmetry": "Bu (⊥ b)", "relative_intensity": 50, "raman_active": false, "kinetic_energy": "F 80%, Fe 20%", "motion": "stretches Fe–F"}, {"frequency_cm-1": 296, "symmetry": "Bg", "relative_intensity": null, "raman_active": true, "kinetic_energy": "F 92%", "motion": "stretches Fe–F"}, {"frequency_cm-1": 306, "symmetry": "Au (∥ b)", "relative_intensity": 3, "raman_active": false, "kinetic_energy": "F 84%, Fe 16%", "motion": "stretches Fe–F"}, {"frequency_cm-1": 308, "symmetry": "Ag", "relative_intensity": null, "raman_active": true, "kinetic_energy": "F 84%, Fe 16%", "motion": "stretches Fe–F"}, {"frequency_cm-1": 324, "symmetry": "Bu (⊥ b)", "relative_intensity": 29, "raman_active": false, "kinetic_energy": "F 87%", "motion": "stretches Fe–F"}, {"frequency_cm-1": 342, "symmetry": "Bg", "relative_intensity": null, "raman_active": true, "kinetic_energy": "F 77%, Fe 23%", "motion": "stretches Fe–F"}, {"frequency_cm-1": 344, "symmetry": "Au (∥ b)", "relative_intensity": 84, "raman_active": false, "kinetic_energy": "F 79%, Fe 21%", "motion": "stretches Fe–F"}, {"frequency_cm-1": 345, "symmetry": "Ag", "relative_intensity": null, "raman_active": true, "kinetic_energy": "F 80%, Fe 20%", "motion": "stretches Fe–F"}, {"frequency_cm-1": 358, "symmetry": "Bu (⊥ b)", "relative_intensity": 30, "raman_active": false, "kinetic_energy": "F 80%, Fe 20%", "motion": "stretches Fe–F"}, {"frequency_cm-1": 373, "symmetry": "Au (∥ b)", "relative_intensity": 0, "raman_active": false, "kinetic_energy": "F 81%, Fe 19%", "motion": "stretches Fe–F"}, {"frequency_cm-1": 392, "symmetry": "Bu (⊥ b)", "relative_intensity": 100, "raman_active": false, "kinetic_energy": "F 69%, Fe 31%", "motion": "stretches Fe–F"}, {"frequency_cm-1": 411, "symmetry": "Ag", "relative_intensity": null, "raman_active": true, "kinetic_energy": "F 82%, Fe 18%", "motion": "stretches Fe–F"}, {"frequency_cm-1": 414, "symmetry": "Au (∥ b)", "relative_intensity": 4, "raman_active": false, "kinetic_energy": "F 78%, Fe 22%", "motion": "stretches Fe–F"}, {"frequency_cm-1": 415, "symmetry": "Bg", "relative_intensity": null, "raman_active": true, "kinetic_energy": "F 74%, Fe 25%", "motion": "stretches Fe–F"}, {"frequency_cm-1": 423, "symmetry": "Bu (⊥ b)", "relative_intensity": 8, "raman_active": false, "kinetic_energy": "F 91%", "motion": "stretches Fe–F"}, {"frequency_cm-1": 451, "symmetry": "Au (∥ b)", "relative_intensity": 4, "raman_active": false, "kinetic_energy": "F 83%, Fe 17%", "motion": "stretches Fe–F"}, {"frequency_cm-1": 467, "symmetry": "Bg", "relative_intensity": null, "raman_active": true, "kinetic_energy": "F 93%", "motion": "stretches Fe–F"}, {"frequency_cm-1": 473, "symmetry": "Ag", "relative_intensity": null, "raman_active": true, "kinetic_energy": "F 93%", "motion": "stretches Fe–F"}]}, "structure": {"cell": {"a": 6.135, "b": 10.73, "c": 14.889, "beta": 90.57}, "sites": [["Cs", "4e", 0, 0.0062, 0.25], ["Cs", "8f", 0.0036, 0.3315, 0.5962], ["Fe", "4a", 0, 0, 0], ["Fe", "8f", 0.0025, 0.3375, 0.1522], ["F", "4e", 0, 0.4827, 0.25], ["F", "8f", 0.0031, 0.1682, 0.0777], ["F", "8f", 0.2144, 0.2673, 0.2443], ["F", "8f", 0.2371, 0.0791, 0.9249], ["F", "8f", 0.2391, 0.4151, 0.419]], "relaxed_in": "r²SCAN+U (U = 2.5 eV on Fe)", "starting_structure": "a measured one from the Crystallography Open Database"}, "ground_state": {"method": "r²SCAN+U", "program": "dft", "energy_above_hull_meV_per_atom": 0, "magnetic_order": "ferrimagnetic"}, "notes_on_the_results": {"notes": ["The second strongest line, at 344 cm⁻¹, is 84% as strong as the strongest, so a small error could make them change places.", "The Born charges, as means over directions and each element's atoms, are 1.39 for Cs, 2.30 for Fe and −1.23 for F. A line's dipole needn't follow from the mean Born charges, since their principal values run from −1.78 to −0.95 for F.", "The remaining notes are on the crystal's structure and ground state.", "The crystal's relaxation began in space group P6_3/mmc with 30 atoms in the primitive cell, and didn't keep that symmetry."]}, "run_times": {"this_property": ["r²SCAN+U finite-difference Γ-point phonons with their ground state (30 atoms, 24 k-points, spin-polarised): 26 min on 16 vCPUs (AMD EPYC).", "r²SCAN+U single point with Berry-phase polarisation, 46 runs (30 atoms, 32 k-points, spin-polarised): 33 s to 1.9 min each on 16 vCPUs, summing to 55 min.", "HSE06 single point (30 atoms, 9 k-points, spin-polarised): 8.0 min on 16 vCPUs (Intel Xeon).", "HSE06 DFPT permittivity and Born charges with their ground state (30 atoms, 9 k-points, further k-points of its own for the field's response, spin-polarised): 7.2 min on 32 vCPUs (Intel Xeon).", "Together these used 28 vCPU-hours."]}}